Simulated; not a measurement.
{"formula": "Ba3MnSb2O9", "space_group": "P-3m1", "property": "magnetic ground state among collinear orders", "method": {"name": "r²SCAN+U (U = 1.7 eV on Mn)", "program": "dft", "known_error": "On oxides and halides with a U in our tests, it told rightly whether a magnet has a net moment or is an antiferromagnet in 158 of 184, missed measured ordered moments by 0.3 μB on average, and gave an order to 10 of 11 that really have none. Its competing phases and elements may have used any of our builds. Put on one zero, their energies agreed within 0.13 meV per atom in nine of ten, but about one magnetic run in fifty ended in another state."}, "notes": ["The moments are spins alone, and a site's is that within a sphere whose radius is about 0.4 of its atom's shortest bond.", "The values with spin–orbit coupling rest on a further run, with no atom moved and the spins started along c. All the others leave it out.", "In our tests on oxides of divalent Mn or Ni, the gap in r²SCAN with a U was mostly too narrow, by up to 1.8 eV."], "caution": "Some of these results are doubtful; see the notes after them.", "values": {"magnetic_order": "antiferromagnetic", "kind_of_order_is_decided_in_this_method": true, "net_moment_μB_per_formula_unit": 0.0, "site_moments_μB": {"Mn": [4.2, -4.2]}, "with_spin_orbit": {"sizes_of_spin_moments_μB": {"Mn": 4.19}}, "without_it_on_the_same_k_points": {"sizes_of_spin_moments_μB": {"Mn": 4.2}}, "list_of_orders": [{"order": "the ground state's order (spins opposed in 2/3 of the Mn–Mn pairs at 5.82 Å and all at 7.16 Å)", "energy_meV_per_magnetic_atom": -19.0}, {"order": "spins opposed in 2/3 of the Mn–Mn pairs at 5.82 Å and none at 7.16 Å", "energy_meV_per_magnetic_atom": -17.6}, {"order": "spins opposed in none of the Mn–Mn pairs at 5.82 Å and all at 7.16 Å", "energy_meV_per_magnetic_atom": -1.4}, {"order": "parallel spins", "energy_meV_per_magnetic_atom": 0}]}, "structure": {"cell": {"a": 5.817, "c": 7.161}, "sites": [["Ba", "1a", 0, 0, 0], ["Ba", "2d", "1/3", "2/3", 0.3432], ["Mn", "1b", 0, 0, 0.5], ["Sb", "2d", "1/3", "2/3", 0.8299], ["O", "3e", 0.5, 0, 0], ["O", "6i", 0.172, 0.828, 0.6796]], "relaxed_in": "r²SCAN+U (U = 1.7 eV on Mn)", "starting_structure": "a calculated one from the Alexandria database"}, "ground_state": {"method": "r²SCAN+U", "program": "dft", "energy_above_hull_meV_per_atom": 0}, "notes_on_the_results": {"notes": ["By their coarse meshes of k-points, the list's energies can be several meV off.", "Spins are opposed in 2/3 of the Mn–Mn pairs at 5.82 Å and in all at 7.16 Å. The spins form alternating (011) layers, 4.1 Å apart.", "This is the lowest state found from four collinear starts. The list's distances and energies, per Mn, are from rougher runs with fewer k-points, on the structure relaxed from parallel spins. With the two compared states relaxed and with the full k-points, this state lies 19.6 meV per Mn below parallel spins.", "By our own fit to the orders' energies, the Mn–Mn pairs at 5.82 Å favour opposed spins, yet this order has 1/3 of them parallel. So a non-collinear order, which this search leaves out, may be lower.", "The electrons with a U may settle in several states, and this is the lowest that a search found in this cell."]}}